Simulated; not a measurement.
{"formula": "RbSb(AsO4)2", "space_group": "P-3", "property": "effective masses", "method": {"name": "r²SCAN without spin–orbit coupling or phonons, as the bare bands' conductivity masses, averaged over each edge's carriers at 300 K", "program": "The DFT code and BoltzTraP2 26.3.1", "known_error": "We have no test on bands as narrow as its holes', whose masses depend strongly on the functional, and whose real carriers often hop as small polarons, while in our tests the electrons' masses of 12 semiconductors were 8% off HSE06's."}, "notes": ["A carrier's mass is the harmonic mean over directions.", "The distance to the next band is the least at one k-point, among the states within 0.1 eV of the edge.", "The remaining notes are on the crystal's structure and ground state.", "The gap in r²SCAN is typically 20 to 30% too narrow, by our tests."], "values": {"electron_mass_mₑ": 0.64, "electron_masses_by_direction_mₑ": {"in the ab plane": 0.55, "along c": 0.95}, "electron_density_of_states_mass_mₑ": 0.63, "effective_density_of_conduction_states_at_300_K_per_cm3": 1.3e+19, "conduction_bottom_at": "Γ", "distance_to_the_next_conduction_band_eV": 2.18, "hole_mass_mₑ": 4.0, "hole_masses_by_direction_mₑ": {"in the ab plane": 6.4, "along c": 2.3}, "hole_density_of_states_mass_mₑ": 6.8, "effective_density_of_valence_states_at_300_K_per_cm3": 4.5e+20, "valence_top_at": "A", "distance_to_the_next_valence_band_eV": 0.0}, "structure": {"cell": {"a": 4.961, "c": 9.05}, "sites": [["Rb", "1a", 0, 0, 0], ["Sb", "1b", 0, 0, 0.5], ["As", "2d", "1/3", "2/3", 0.3007], ["O", "2d", "1/3", "2/3", 0.121], ["O", "6g", 0.0274, 0.3317, 0.3702]], "relaxed_in": "r²SCAN", "starting_structure": "a calculated one, made by putting other elements into a structure from the Materials Project or the Crystallography Open Database and relaxing it with the learned potential PET-OMat"}, "ground_state": {"method": "r²SCAN", "program": "dft", "energy_above_hull_meV_per_atom": 0, "magnetic_order": "none"}, "notes_on_the_results": {"notes": ["Two bands meet at the valence top, to within 5 meV."]}, "run_times": {"this_property": ["r²SCAN single point with band energies (12 atoms, 75 k-points, bands at 58 k-points): 15 s on 4 vCPUs (Intel Xeon).", "r²SCAN single point with band energies, 4 runs (12 atoms, 75 k-points): from 7 s (bands at 320 k-points) to 13 s (bands at 95 k-points) on 16 vCPUs, summing to 38 s.", "BoltzTraP2, band interpolation and Boltzmann transport (12 atoms, 5 bands, 416 irreducible k-points): 7 s on 4 vCPUs (AMD EPYC).", "Together these used 12 vCPU-minutes."]}}